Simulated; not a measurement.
{"formula": "PdSiS3", "space_group": "C2/m", "property": "surface energy and band edges", "of": {"face": "(2 0 -1)", "termination": "S, with Pd at 0.69 Å beneath it as cut"}, "method": {"name": "r²SCAN+rVV10 on a slab, with HSE06 for the band edges that are marked so", "program": "dft", "known_error": "In our tests on ten faces, ionisation energies were on average 0.4 eV off in HSE06 and 0.8 in r²SCAN, and up to 1.1 and 1.7 too low (MgO), and seven faces' affinities 0.3 and 0.4 eV off on average, and up to 0.9 and 1.2; the surface energy is untested."}, "notes": ["Layers, chains or molecules can stay where the learned potential left them, with forces under the limit, so the outer atoms' moves are unsure.", "The cut breaks no bond between nearest neighbours.", "The slab is bare and stoichiometric. A learned potential (PET-OMat) chose its cut and starting positions, from which r²SCAN+rVV10 relaxed it, with its middle held. A reconstruction may have been missed.", "The remaining notes are on the crystal's structure and ground state.", "The gap in r²SCAN+rVV10 is typically 20 to 30% too narrow, by our tests."], "structure": {"cell": {"a": 14.015, "b": 3.403, "c": 9.081, "beta": 106.8}, "sites": [["Pd", "4i", 0.1103, 0, 0.4735], ["Si", "4i", 0.4153, 0, 0.196], ["S", "4i", 0.1262, 0, 0.9548], ["S", "4i", 0.3251, 0, 0.3495], ["S", "4i", 0.4264, 0, 0.71]], "relaxed_in": "r²SCAN+rVV10", "starting_structure": "a calculated one, made by putting other elements into a structure from the Materials Project or the Crystallography Open Database and relaxing it with the learned potential PET-OMat", "slab": {"atoms": 40, "thickness_A": 25.0, "surface_cell": {"a": 3.4, "b": 9.88, "gamma": 80.1}}}, "values": {"surface_energy_J_per_m2": 0.17, "ionisation_energy_eV": 6.1, "electron_affinity_eV": 4.77, "ionisation_energy_hse06_eV": 6.71, "electron_affinity_hse06_eV": 4.38, "gap_at_face_eV": 1.33, "tensile_surface_stress_averaged_over_directions_N_per_m": 0.0, "outer_atoms_move_out_from_slab_middle_A": {"S": 0.02}}, "ground_state": {"method": "r²SCAN+rVV10", "program": "dft", "energy_above_hull_meV_per_atom": 16, "magnetic_order": "none"}, "run_times": {"this_property": ["The learned potential PET-OMat, first guess at the structure, which DFT may not use (10 atoms): 10 s on 4 vCPUs (Intel Xeon).", "The learned potential PET-OMat, screening and relaxations of candidate slabs, 3 runs (at most 128 atoms): from 28 s (1 face) to 3.9 min (15 faces) on 16 vCPUs (AMD EPYC), summing to 4.9 min.", "r²SCAN+rVV10 relaxation in a fixed cell, 3 runs (cell with vacuum): from 29 s (20 atoms, 10 k-points, 4 steps) to 47 s (20 atoms, 15 k-points, 9 steps) on 4 vCPUs (Intel Xeon), summing to 1.9 min.", "r²SCAN+rVV10 single point, 6 runs: from 5 s (10 atoms, 54 k-points) to 39 s (30 atoms, 18 k-points, cell with vacuum) on 4 vCPUs (Intel Xeon), summing to 1.9 min.", "r²SCAN+rVV10 relaxation in a fixed cell, 3 runs (cell with vacuum): from 10 s (30 atoms, 10 k-points, 2 steps) to 30 s (40 atoms, 10 k-points, 4 steps) on 16 vCPUs, summing to 56 s.", "r²SCAN+rVV10 single point, 3 runs (18 k-points, cell with vacuum): from 10 s (30 atoms) to 23 s (40 atoms) on 16 vCPUs (Intel Xeon), summing to 50 s.", "r²SCAN+rVV10 single point, 3 runs (8 k-points, cell with vacuum): from 13 s (20 atoms) to 26 s (30 atoms) on 4 vCPUs (Intel Xeon), summing to 56 s.", "r²SCAN+rVV10 single point with band energies, 3 runs (18 k-points, cell with vacuum): from 18 s (30 atoms, bands at 23 k-points) to 57 s (40 atoms, bands at 25 k-points) on 16 vCPUs (Intel Xeon), summing to 1.8 min.", "r²SCAN+rVV10 single point with band energies, 2 runs (10 atoms, bands at 1 k-point): 5 s (36 k-points) and 6 s (81 k-points) on 4 vCPUs (Intel Xeon).", "HSE06 single point with band energies (10 atoms, 81 k-points, bands at 4 k-points): 14 s on 16 vCPUs (AMD EPYC).", "HSE06 single point, 3 runs (8 k-points, cell with vacuum): from 23 s (20 atoms) to 48 s (30 atoms) on 16 vCPUs (Intel Xeon), summing to 97 s.", "Together these used 3.1 vCPU-hours.", "These runs were for 3 cuts of its faces together."]}}